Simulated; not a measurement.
{"formula": "Ba4Au3In", "space_group": "Pmm2", "property": "Mössbauer parameters", "of": {"nucleus": "197Au"}, "method": {"name": "r²SCAN", "program": "dft", "known_error": "Those of linear gold(I) were 11 to 38% too small, and those of square-planar gold(III) up to 1.9 mm/s off, most of all where the measured one is near zero."}, "notes": ["Spin–orbit coupling is left out, which can move the gradients at and beside Au and In. In our tests it moved some heavy elements' by next to nothing, and Bi's in Bi₂Se₃ by over half.", "The line was fitted to shifts from −1.47 to +2.45 mm/s, so one outside that range may be further off."], "structure": {"cell": {"a": 4.57, "b": 5.052, "c": 12.282}, "sites": [["Ba", "1a", 0, 0, 0], ["Ba", "1b", 0, 0.5, 0.2931], ["Ba", "1c", 0.5, 0, 0.5104], ["Ba", "1d", 0.5, 0.5, 0.7717], ["Au", "1a", 0, 0, 0.7154], ["Au", "1b", 0, 0.5, 0.5678], ["Au", "1c", 0.5, 0, 0.2098], ["In", "1d", 0.5, 0.5, 0.0799]], "relaxed_in": "r²SCAN", "starting_structure": "a calculated one from the Alexandria database"}, "values": {"sites": {"Au1": {"isomer_shift_mm_per_s": null, "quadrupole_splitting_mm_per_s": -1.18, "Vzz_1e21_V_per_m2": -10.9, "asymmetry": 0.36, "Vzz_axis": "along b"}, "Au2": {"isomer_shift_mm_per_s": null, "quadrupole_splitting_mm_per_s": -1.23, "Vzz_1e21_V_per_m2": -11.3, "asymmetry": 0.42, "Vzz_axis": "along b"}, "Au3": {"isomer_shift_mm_per_s": null, "quadrupole_splitting_mm_per_s": 3.63, "Vzz_1e21_V_per_m2": 31.1, "asymmetry": 0.79, "Vzz_axis": "along a"}}}, "ground_state": {"method": "r²SCAN", "program": "dft", "energy_above_hull_meV_per_atom": 43, "magnetic_order": "none"}, "notes_on_the_results": {"notes": ["The parameters are for atoms at rest. Velocities are for the γ ray of 77.3 keV. The splitting has the sign of eQVzz, for the ground level's tabulated quadrupole moment Q of +547 mb (Stone, IAEA, INDC(NDS)-0833, 2021). A site's number counts its element's sites in the structure's order.", "At Au1 the isomer shift comes out as +6.81 mm/s.", "At Au2 the isomer shift comes out as +6.96 mm/s.", "At Au3 the isomer shift comes out as +5.58 mm/s.", "By Löwdin's projections in the DFT code, Au1's d orbitals hold 9.73 electrons, and dxy + dx²−y² − (dxz + dyz)/2 − dz² is 0.00, with z along the axis of Vzz; Au2's d orbitals hold 9.72 electrons, and dxy + dx²−y² − (dxz + dyz)/2 − dz² is 0.00, with z along the axis of Vzz; Au3's d orbitals hold 9.69 electrons, and dxy + dx²−y² − (dxz + dyz)/2 − dz² is −0.02, with z along the axis of Vzz. These counts move charge from anions to cations, so they compare only between sites with like neighbours, and to about 0.03 electron. A positive imbalance makes Vzz more positive, but uneven p orbitals, which aren't counted, often outweigh it.", "The isomer shift is against a source in Pt, from the density at the nucleus by a straight line that is fitted to the measured shifts of 12 sites. It misses those by nearly a fifth of their range, so the shift isn't given as a value."]}, "run_times": {"this_property": ["r²SCAN single point with electric field gradients (8 atoms, 1,430 k-points): 2.5 min on 4 vCPUs (Intel Xeon).", "r²SCAN single point with electric field gradients on a coarser k-mesh as a check (8 atoms, 660 k-points): 2.6 min on 4 vCPUs (Intel Xeon).", "r²SCAN single point (8 atoms, 336 k-points): 73 s on 4 vCPUs (AMD EPYC).", "Together these used 25 vCPU-minutes."]}}